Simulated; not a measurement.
{"material": "W(110) on LiF(001) (rock salt structure)", "family": "metal films on oxides and halides", "design": {"metal": "W(110)", "substrate": "LiF(001)"}, "interface": "W(110) on LiF(001) (rock salt structure)", "metal_structure": "bcc", "model": "A clean film on a clean face, at 0 K. It is strained to a common cell with at least six of its atoms to a layer, and never to a smaller one or a multiple of that, even where the two lattices match, so it usually meets the face at many different sites. The work of adhesion is the work to part them, or twice the metal's surface energy if that is less. The contact angle follows from it by the Young–Dupré equation.", "method": "r²SCAN+rVV10 with PAW at 450 eV, in the DFT code. The learned potential PET-MAD searched for the face's reconstruction and the film's placing, and DFT relaxed the lowest that it found, with the ceramic's lower half held and the film's outer layers rigid. There is no dipole correction. Each material's crystal and surface energy, and an insulator's band edges, were calculated once beforehand, and aren't among this design's timed runs.", "check_against_measurements": {"summary": "The work of adhesion was compared with published wetting, mostly read at second hand (Harding 1970, Ogino 1973, Li 1992, Gladkikh 2015, and others). Nearly all is of liquid drops, whose works were divided by 0.78, the median ratio of the liquids' measured tensions to the calculated surface energies. On 46 pairs, changes were 0.73 J/m² off, against 0.84 for predicting none, but changes of substrate alone were no better than predicting none, and Fe, Co and Ni on silica came out about 1 J/m² too low. So the least change is supported only for a change of metal. A single contact angle, fitted to all pairs, does better, at 0.60. Pairs that reacted in the laboratory were left out, though some are allowed here, such as Ti on MgO. The angle was not scored, and the height and the barrier are unchecked. Three pairs that were found later, on Y₂O₃ and BaTiO₃, were missed by 0.4 to 0.6 J/m², and leave those figures nearly as they are. Only 16 of the listed crystals were compared, so the rest are unchecked, as are films of Sb, Bi and compounds.", "properties": {"work of adhesion": {"bar": "missed, with an error in a change of 0.73 J/m² where at most 0.45 was allowed, and 73% of signs right where 80% were needed", "least_change_taken_as_resolved": "0.8 J/m²"}}, "failed": {"a work of adhesion's change between two substrates": "an error in a change of 0.68 J/m², against a bar of 0.45 and 0.60 for predicting no change"}}, "work_of_adhesion_J_per_m2": 0.35, "work_to_part_J_per_m2": 0.35, "work_to_part_before_sides_relax_J_per_m2": 0.66, "work_to_part_by_PET_MAD_J_per_m2": 0.13, "given_back_as_sides_relax_J_per_m2": {"film": 0.09, "ceramic": 0.22}, "contact_angle_degrees": 156, "metal_surface_energy_J_per_m2": 3.91, "ceramic_surface_energy_mean_of_both_faces_J_per_m2": 0.54, "first_layer_above_highest_ceramic_atom_angstrom": 2.49, "first_layer_to_nearest_ceramic_atom": {"W–F": {"least_angstrom": 2.34, "mean_angstrom": 3.21, "film_atoms": 9, "film_atoms_near_the_least": 2, "near_means_within_angstrom": 0.35}, "W–Li": {"least_angstrom": 3.16, "mean_angstrom": 3.28, "film_atoms": 9, "film_atoms_near_the_least": 9, "near_means_within_angstrom": 0.35}}, "in_the_top_angstrom_of_a_cell_of_the_bare_face": "1 F and 1 Li", "area_angstrom2": 63.1, "film_principal_strains": [0.0262, -0.0325], "angle_as_laid_between_film_shortest_in_plane_bond_and_face_shortest_repeat_degrees": 26.6, "k_mesh": [3, 3, 1], "electron_barrier_with_HSE06_edges_eV": 5.76, "ceramic_HSE06_gap_on_its_mesh_eV": 11.8, "barrier_range_over_the_middle_atoms_eV": 0.35, "barrier_definition": "The bulk's HSE06 conduction edge, lined up on the electrostatic potential at the slab's middle atoms, less the slab's r²SCAN+rVV10 Fermi level. The range is the span of those atoms' line-ups. That span is between single sites of a thin, relaxed slab, and isn't the mean's error. In 173 test designs the innermost atoms alone moved the mean by at most about 0.25 eV.", "bulk_HSE06_and_r2SCAN_edges_seconds_on_16_CPUs": 9, "structure_relaxed_by_PET_MAD": {"cell_angstrom": [[5.619, 5.619, 0.0], [-5.619, 5.619, 0.0], [0.0, 0.0, 28.745]], "elements": ["F", "F", "F", "F", "F", "F", "F", "F", "Li", "Li", "Li", "Li", "Li", "Li", "Li", "Li", "F", "F", "F", "F", "F", "F", "F", "F", "Li", "Li", "Li", "Li", "Li", "Li", "Li", "Li", "F", "F", "F", "F", "F", "F", "F", "F", "Li", "Li", "Li", "Li", "Li", "Li", "Li", "Li", "F", "F", "F", "F", "F", "F", "F", "F", "Li", "Li", "Li", "Li", "Li", "Li", "Li", "Li", "F", "F", "F", "F", "F", "F", "F", "F", "Li", "Li", "Li", "Li", "Li", "Li", "Li", "Li", "W", "W", "W", "W", "W", "W", "W", "W", "W", "W", "W", "W", "W", "W", "W", "W", "W", "W", "W", "W", "W", "W", "W", "W", "W", "W", "W", "W", "W", "W", "W", "W", "W", "W", "W", "W"], "positions_angstrom": [[-1.405, 4.216, 5.5], [-1.405, 7.026, 5.5], [1.404, 1.407, 5.5], [1.404, 4.216, 5.5], [1.404, 7.026, 5.5], [-4.215, 4.216, 5.5], [4.214, 4.216, 5.5], [-1.405, 1.407, 5.5], [-2.809, 2.812, 5.559], [-2.809, 5.622, 5.559], [0.0, 0.003, 5.559], [0.0, 2.812, 5.559], [0.0, 5.622, 5.559], [0.0, 8.431, 5.559], [2.81, 2.812, 5.559], [2.81, 5.622, 5.559], [-2.809, 2.812, 7.512], [-2.809, 5.621, 7.512], [0.0, 0.002, 7.512], [0.0, 2.812, 7.512], [0.0, 5.621, 7.512], [0.0, 8.43, 7.512], [2.81, 2.812, 7.512], [2.81, 5.621, 7.512], [-1.404, 4.216, 7.5], [-1.404, 7.026, 7.5], [1.405, 1.407, 7.5], [1.405, 4.216, 7.5], [1.405, 7.026, 7.5], [-4.214, 4.216, 7.5], [4.215, 4.216, 7.5], [-1.404, 1.407, 7.5], [-1.405, 4.214, 9.497], [-1.405, 7.024, 9.497], [1.405, 1.405, 9.497], [1.405, 4.214, 9.497], [1.405, 7.024, 9.497], [-4.214, 4.214, 9.497], [4.214, 4.214, 9.497], [-1.405, 1.405, 9.497], [-2.81, 2.81, 9.497], [-2.81, 5.619, 9.497], [0.0, 0.0, 9.497], [0.0, 2.81, 9.497], [-0.0, 5.619, 9.497], [0.0, 8.428, 9.497], [2.81, 2.81, 9.497], [2.81, 5.619, 9.497], [2.773, 8.398, 11.54], [-2.772, 5.651, 11.541], [5.611, 5.606, 11.517], [0.012, 2.828, 11.518], [0.005, 5.693, 11.613], [-0.007, 8.356, 11.612], [2.844, 2.794, 11.562], [2.772, 5.642, 11.564], [-1.419, 4.204, 11.487], [-1.416, 7.02, 11.36], [-4.223, 7.016, 11.484], [1.393, 4.222, 11.492], [1.415, 7.03, 11.357], [1.408, 9.844, 11.493], [-1.401, 9.838, 11.494], [4.224, 7.03, 11.485], [-1.425, 4.211, 13.442], [-1.38, 6.892, 14.172], [-4.188, 7.028, 13.492], [1.386, 4.26, 13.511], [1.523, 7.159, 14.192], [1.401, 9.835, 13.444], [-1.408, 9.801, 13.505], [4.225, 7.027, 13.487], [2.891, 8.468, 13.546], [-2.887, 5.573, 13.544], [5.597, 5.632, 13.528], [0.021, 2.794, 13.504], [-0.082, 5.499, 13.564], [0.047, 8.529, 13.561], [2.744, 2.87, 13.506], [2.853, 5.598, 13.522], [2.917, 9.834, 16.623], [1.651, 7.322, 16.375], [6.022, 10.445, 16.637], [1.06, 11.713, 16.611], [-0.196, 9.22, 16.647], [4.16, 12.337, 16.378], [4.758, 7.947, 16.618], [-2.068, 11.076, 16.644], [2.268, 14.205, 16.655], [4.466, 10.167, 18.76], [3.221, 7.646, 18.763], [1.97, 5.178, 18.767], [2.593, 12.014, 18.763], [1.35, 9.496, 18.761], [0.097, 7.021, 18.735], [0.72, 13.891, 18.783], [-0.525, 11.392, 18.784], [-1.775, 8.869, 18.767], [2.905, 9.833, 21.01], [1.656, 7.336, 21.01], [6.026, 10.457, 21.01], [1.032, 11.706, 21.01], [-0.217, 9.209, 21.01], [4.153, 12.33, 21.01], [4.778, 7.96, 21.01], [-2.09, 11.082, 21.01], [2.28, 14.203, 21.01], [4.466, 10.145, 23.245], [3.217, 7.648, 23.245], [1.968, 5.151, 23.245], [2.593, 12.018, 23.245], [1.344, 9.521, 23.245], [0.095, 7.024, 23.245], [0.72, 13.891, 23.245], [-0.529, 11.394, 23.245], [-1.778, 8.897, 23.245]]}, "structure_relaxed_by_DFT": {"cell_angstrom": [[5.619, 5.619, 0.0], [-5.619, 5.619, 0.0], [0.0, 0.0, 28.745]], "elements": ["F", "F", "F", "F", "F", "F", "F", "F", "Li", "Li", "Li", "Li", "Li", "Li", "Li", "Li", "F", "F", "F", "F", "F", "F", "F", "F", "Li", "Li", "Li", "Li", "Li", "Li", "Li", "Li", "F", "F", "F", "F", "F", "F", "F", "F", "Li", "Li", "Li", "Li", "Li", "Li", "Li", "Li", "F", "F", "F", "F", "F", "F", "F", "F", "Li", "Li", "Li", "Li", "Li", "Li", "Li", "Li", "F", "F", "F", "F", "F", "F", "F", "F", "Li", "Li", "Li", "Li", "Li", "Li", "Li", "Li", "W", "W", "W", "W", "W", "W", "W", "W", "W", "W", "W", "W", "W", "W", "W", "W", "W", "W", "W", "W", "W", "W", "W", "W", "W", "W", "W", "W", "W", "W", "W", "W", "W", "W", "W", "W"], "positions_angstrom": [[-1.405, 4.216, 5.5], [-1.405, 7.026, 5.5], [1.404, 1.407, 5.5], [1.404, 4.216, 5.5], [1.404, 7.026, 5.5], [-4.215, 4.216, 5.5], [4.214, 4.216, 5.5], [-1.405, 1.407, 5.5], [-2.809, 2.812, 5.559], [-2.809, 5.622, 5.559], [0.0, 0.003, 5.559], [0.0, 2.812, 5.559], [0.0, 5.622, 5.559], [0.0, 8.431, 5.559], [2.81, 2.812, 5.559], [2.81, 5.622, 5.559], [-2.809, 2.812, 7.512], [-2.809, 5.621, 7.512], [0.0, 0.002, 7.512], [0.0, 2.812, 7.512], [0.0, 5.621, 7.512], [0.0, 8.43, 7.512], [2.81, 2.812, 7.512], [2.81, 5.621, 7.512], [-1.404, 4.216, 7.5], [-1.404, 7.026, 7.5], [1.405, 1.407, 7.5], [1.405, 4.216, 7.5], [1.405, 7.026, 7.5], [-4.214, 4.216, 7.5], [4.215, 4.216, 7.5], [-1.404, 1.407, 7.5], [-1.405, 4.214, 9.497], [-1.405, 7.024, 9.497], [1.405, 1.405, 9.497], [1.405, 4.214, 9.497], [1.405, 7.024, 9.497], [-4.214, 4.214, 9.497], [4.214, 4.214, 9.497], [-1.405, 1.405, 9.497], [-2.81, 2.81, 9.497], [-2.81, 5.619, 9.497], [0.0, 0.0, 9.497], [0.0, 2.81, 9.497], [0.0, 5.619, 9.497], [0.0, 8.428, 9.497], [2.81, 2.81, 9.497], [2.81, 5.619, 9.497], [2.78, 8.4, 11.487], [-2.772, 5.645, 11.486], [5.616, 5.605, 11.456], [0.013, 2.824, 11.457], [0.006, 5.686, 11.56], [0.002, 8.358, 11.563], [2.848, 2.789, 11.506], [2.776, 5.643, 11.506], [-1.413, 4.209, 11.5], [-1.407, 7.016, 11.398], [-4.211, 7.014, 11.48], [1.403, 4.22, 11.494], [1.415, 7.031, 11.392], [1.416, 9.837, 11.506], [-1.395, 9.832, 11.5], [4.222, 7.029, 11.479], [-1.41, 4.208, 13.401], [-1.404, 6.927, 14.071], [-4.196, 7.019, 13.425], [1.401, 4.248, 13.446], [1.508, 7.131, 14.108], [1.412, 9.835, 13.403], [-1.399, 9.808, 13.442], [4.232, 7.028, 13.419], [2.885, 8.456, 13.546], [-2.862, 5.591, 13.553], [5.608, 5.625, 13.466], [0.03, 2.796, 13.451], [-0.048, 5.529, 13.593], [0.042, 8.496, 13.601], [2.785, 2.839, 13.506], [2.846, 5.603, 13.518], [2.894, 9.835, 16.635], [1.637, 7.324, 16.433], [6.0, 10.456, 16.66], [1.03, 11.718, 16.616], [-0.212, 9.214, 16.666], [4.143, 12.346, 16.442], [4.757, 7.951, 16.621], [-2.078, 11.083, 16.654], [2.249, 14.208, 16.661], [4.454, 10.163, 18.779], [3.201, 7.646, 18.78], [1.962, 5.175, 18.787], [2.59, 12.023, 18.779], [1.338, 9.508, 18.779], [0.086, 7.025, 18.76], [0.703, 13.887, 18.798], [-0.532, 11.403, 18.798], [-1.79, 8.879, 18.789], [2.896, 9.835, 21.033], [1.648, 7.338, 21.033], [6.018, 10.46, 21.033], [1.023, 11.708, 21.033], [-0.226, 9.211, 21.033], [4.145, 12.333, 21.033], [4.769, 7.962, 21.033], [-2.098, 11.084, 21.033], [2.272, 14.206, 21.033], [4.457, 10.147, 23.269], [3.208, 7.65, 23.269], [1.96, 5.153, 23.269], [2.584, 12.02, 23.269], [1.335, 9.523, 23.269], [0.087, 7.026, 23.269], [0.711, 13.893, 23.269], [-0.538, 11.396, 23.269], [-1.786, 8.899, 23.269]]}, "notes_on_the_results": {"warnings": ["The ceramic's top, from which the height is taken, is at its highest F, and 0.61 Å above the bare face's. Of the atoms in its outer 1 Å, 2 of 8 F have risen by 0.57 to 0.61 Å and 4 of 8 Li have risen by 0.11 to 0.16 Å. The rest have kept their heights within 0.1 Å."]}, "run_times": ["search of a film's placings with PET-MAD (116 atoms): 109 s on 16 vCPUs (AMD EPYC).", "r²SCAN+rVV10 relaxation of a slab, 5 runs (36 to 116 atoms): 17 to 384 s each on 16 vCPUs (AMD EPYC, Intel Xeon).", "r²SCAN+rVV10 levels of a slab (116 atoms): 74 s on 16 vCPUs (Intel Xeon)."]}